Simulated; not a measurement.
{"formula": "Cd4Te3Se", "space_group": "P-43m", "property": "Raman spectrum", "method": {"name": "harmonic modes at Γ, from force constants by displacements in r²SCAN+rVV10, and Born charges and Raman tensors by perturbation theory in r²SCAN, with Placzek's formula for a powder's areas at 532 nm and 300 K, off resonance", "program": "The DFT code, with our own scripts for the modes, their symmetries and their areas", "known_error": "In our tests on 40 insulators, half of 110 measured Raman lines were met within 1.4%, and nine in ten within 7%; the line of largest area was the one that is measured strongest in 8 of 10 crystals (whose spectra we took from memory), and no efficiency was set against a measured one."}, "notes": ["Strongest means of largest area. Widths aren't calculated, and a narrow line may stand taller.", "Only a few kinds of bond are examined in naming a mode's motion, so it may also stretch others.", "The values leave out spin–orbit coupling.", "The remaining notes are on the crystal's structure and ground state.", "Without spin–orbit coupling, a narrow gap in r²SCAN+rVV10 of a compound of Sb, Te, Hg or Tl can be too wide as well as too narrow.", "With spin–orbit coupling a gap in r²SCAN+rVV10 is usually too narrow, so it needn't be nearer the real one than the gap without."], "caution": "Some of these results are doubtful; see the notes after them.", "structure": {"cell": {"a": 6.414}, "sites": [["Cd", "4e", 0.2409, 0.2409, 0.2409], ["Te", "3c", 0, 0.5, 0.5], ["Se", "1a", 0, 0, 0]], "relaxed_in": "r²SCAN+rVV10", "starting_structure": "an ordered model of a disordered alloy, made by putting other elements into a structure from the Materials Project or the Crystallography Open Database and relaxing it with the learned potential PET-OMat"}, "values": {"lines_allowed_by_symmetry": 6, "strongest_line_cm-1": 132, "strongest_line_percent_of_area": 64, "strongest_line_efficiency_1e-9_per_cm_per_sr": 350, "total_efficiency_1e-9_per_cm_per_sr": 540, "lines": [{"frequency_cm-1": 34, "symmetry": "T2", "area_percent_of_strongest": null, "kinetic_energy_and_motion": "Cd 66%, Te 22%"}, {"frequency_cm-1": 132, "symmetry": "E", "area_percent_of_strongest": 2, "kinetic_energy_and_motion": "Cd 100%; stretches Cd–Te"}, {"frequency_cm-1": 132, "symmetry": "A1", "area_percent_of_strongest": 100, "kinetic_energy_and_motion": "Cd 100%"}, {"frequency_cm-1": 138, "symmetry": "T2", "area_percent_of_strongest": "<1", "kinetic_energy_and_motion": "Te 84%; stretches Cd–Te"}, {"frequency_cm-1": 144, "symmetry": "T2", "area_percent_of_strongest": 29, "kinetic_energy_and_motion": "Cd 48%, Te 48%; stretches Cd–Te"}, {"frequency_cm-1": 168, "symmetry": "T2", "area_percent_of_strongest": 23, "kinetic_energy_and_motion": "Se 70%, Cd 26%; stretches Cd–Se"}], "optical_modes_by_where_symmetry_allows_them": {"Raman": "A1 + E", "Raman and infrared": "4T2", "neither Raman nor infrared": "2T1"}, "mean_electronic_permittivity": 7.32}, "ground_state": {"method": "r²SCAN+rVV10", "program": "dft", "energy_above_hull_meV_per_atom": 11, "magnetic_order": "none"}, "notes_on_the_results": {"notes": ["Its lines under 50 cm⁻¹ aren't counted among the strongest, in the shares or in the efficiencies. They lie close to the laser's own line, and their areas go nearly as the inverse square of an unsure frequency. As calculated, and in percent of the strongest line above 50 cm⁻¹, the area is 31 at 34 cm⁻¹.", "In the vibration at 132 cm⁻¹, with the largest move of an atom taken as 0.1 Å, the first-order changes of length include +0.10 Å for Cd–Se (2.68 Å long) and −0.04 Å for Cd–Te (2.81 Å long).", "With a least direct gap of only 1.02 eV in r²SCAN+rVV10, the Raman strengths are rough, and in our test a gap of 1.2 eV gave ZnO the wrong strongest line. They grow fast as a gap narrows, so any error in the gap shows in them, and a laser of 2.33 eV that is near the real gap, or above it, gives other strengths, by resonance.", "Polar modes are given at their transverse frequencies, with only the Raman area that is scattered within about 15 cm⁻¹ of those. Their longitudinal and oblique waves scatter at other frequencies, up to 182 cm⁻¹, and are left out of the lines, the total and the shares.", "A separate calculation of its harmonic spectrum, by frozen waves, found no imaginary mode at its own wavevectors."]}, "run_times": {"this_property": ["r²SCAN+rVV10 finite-difference Γ-point phonons with their ground state (8 atoms, 5×5×5 k-mesh): 41 s on 16 vCPUs (AMD EPYC).", "r²SCAN DFPT permittivity and Born charges with their ground state (8 atoms, 5×5×5 k-mesh, 7×7×7 k-mesh for the density and further k-points of its own for the field's response): 41 s on 16 vCPUs (AMD EPYC).", "r²SCAN DFPT Raman tensors and χ⁽²⁾ with their ground state (8 atoms, 4×4×4 k-mesh, 9×9×9 k-mesh for the density and further k-points of its own for the field's response): 5.7 min on 16 vCPUs (AMD EPYC).", "Together these used 1.9 vCPU-hours."]}}